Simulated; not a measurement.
{"material": "amorphous Ge₂₈Se₃₉S₃₃", "family": "selector and phase-change alloys", "design": {"base": "Ge", "second": "Se", "second_percent": 39, "third": "S", "third_percent": 33, "fourth": null, "fourth_percent": 0}, "nominal_atomic_percent": {"Ge": 28.0, "S": 33.0, "Se": 39.0}, "method": "A learned potential (a NEP) cooled 6 melts of about 100 atoms (starting temperature 1200 K) at 0.7 K/ps, under 0.3 GPa, and another, PET-MAD, annealed them. r²SCAN+rVV10 then relaxed each glass's atoms and volume at 0 K. The melts were cooled under a load, which was chosen to bring six trial glasses near their measured densities. So fast a quench leaves more disorder than a real glass has, and the composition may really crystallise or unmix. VASP then calculated the cells in r²SCAN+rVV10 at one k-point, without spin. A cell counts as relaxed if no force is over 0.15 eV/Å. A learned potential proposes how the ions follow a strain or a field, and directions in which it slides are pinned. That can leave one cell's modulus a fifth too high. The moduli are Voigt's averages, an upper bound. Neighbours are counted within 0.4 Å of the sum of their covalent radii but not across four-membered rings, and their means are over the atoms. The mean bond length averages each kind of bond's median. The formation energy is from the elements' crystals and molecules, whose runs had their own cutoff and k-meshes, with no correction. The electrons' responses are plain r²SCAN's. The spectrum is of independent electrons on a finer mesh, with the empty bands raised by HSE06's shift. Tauc's line is fitted where α is 100,000 to 400,000 per cm. The index is at 1550 nm, from that spectrum alone. The index leaves out the defects' absorption, below the Tauc gap or under 0.25 eV in r²SCAN. A nearly gapless cell's index can be a fifth from the others'.", "check_against_measurements": {"summary": "Against measurements on chalcogenide films and glasses, this method's mean error, and its root-mean-square error in a change, were: density 3% low and 4% (32 cases, and 1 with no value); Young's modulus 14% low and 20% (32 cases); index 7% high and 11% (18 cases); dielectric constant κ 4% high and 24% (8 cases, and 2 with no value); Tauc gap 22% low and 29% (27 cases). Over amorphous materials of all sorts, they were 1% high and 2% for 50 bond lengths, and 1% high and 13% for 53 coordination numbers. Between like materials the Tauc gap did no better than predicting no change. There were too few cases to judge dielectric constant κ. No formation energy or thermal conductivity was compared.", "properties": {"density": {"bar": "met", "least_change_taken_as_resolved": "10%"}, "Young's modulus": {"bar": "missed, with an error in a change of 20%, against a bar of 13% and 44% for predicting no change", "least_change_taken_as_resolved": "22%"}, "refractive index": {"bar": "missed, with an error in a change of 11%, against a bar of 3.5% and 22% for predicting no change", "least_change_taken_as_resolved": "13%"}, "mean bond length": {"bar": "missed, with an error in a change of 2.7% among films, against a bar of 2% and 22% for predicting no change", "least_change_taken_as_resolved": "4%"}, "mean coordination number": {"bar": "missed, with an error in a change of 13% (15% among films), against a bar of 10% and 69% for predicting no change", "least_change_taken_as_resolved": "17%"}}, "failed": {"Tauc gap, between like materials": "an error in a change of 29%, against a bar of 9% and 24% for predicting no change"}}, "remarks": ["Tauc's line is fitted to the cells' mean r²SCAN spectrum of independent electrons, raised by that much, where α is 100,000 to 400,000 cm⁻¹."], "density_g_per_cm3": {"mean": 3.434, "standard_error": 0.035, "cells": 6}, "youngs_modulus_gpa": {"mean": 12.853, "standard_error": 1.006, "cells": 5}, "refractive_index": {"mean": 2.223, "standard_error": 0.03, "cells": 4}, "static_dielectric_constant": {"mean": 6.618, "standard_error": 0.21, "cells": 4}, "tauc_gap_ev": {"mean": 2.012, "standard_error": 0.14, "cells": 4}, "mean_coordination": {"mean": 2.56, "standard_error": 0.0, "cells": 6}, "mean_bond_length_angstrom": {"mean": 2.302, "standard_error": 0.001, "cells": 6}, "formation_energy_ev_per_atom": {"mean": -0.199, "standard_error": 0.004, "cells": 6}, "reuss_lower_bound_on_youngs_modulus_gpa": 10.473, "neighbours": {"Ge": {"S": {"number": 2.012, "median_distance_angstrom": 2.24}, "Se": {"number": 1.982, "median_distance_angstrom": 2.375}}, "S": {"Ge": {"number": 1.707, "median_distance_angstrom": 2.24}, "S": {"number": 0.091, "median_distance_angstrom": 2.051}, "Se": {"number": 0.202, "median_distance_angstrom": 2.205}}, "Se": {"Ge": {"number": 1.423, "median_distance_angstrom": 2.375}, "S": {"number": 0.171, "median_distance_angstrom": 2.205}, "Se": {"number": 0.41, "median_distance_angstrom": 2.356}}}, "spectrum": {"note": "Near and below the gap it includes the defect states that so fast a quench leaves.", "photon_energy_ev": [1.0, 1.5, 2.0, 2.5, 3.0, 3.5, 4.0, 4.5, 5.0], "epsilon_2": [0.0, 0.0, 0.049, 0.547, 1.636, 3.122, 4.245, 4.246, 4.438]}, "notes_on_the_results": {"remarks": ["Cell 6 gave no elastic constants. They came out unstable, which this method's noise can cause.", "HSE06's highest filled and lowest empty levels at Γ, which may be a defect's, lie 1.63, 2.29, 2.46, 1.97 eV apart in the cells. It puts the six levels on each side of the gap 0.67 eV further apart, on average, than r²SCAN does.", "The cells' own indices are 2.233, 2.234, 2.139, 2.283, and those cells' mean density is 3.427 g/cm³."]}, "run_times": ["melt and quench on a learned NEP in LAMMPS, and an anneal on PET-MAD-S 1.6, 6 runs (100 atoms): 745 to 1,167 s each on 4 vCPUs (AMD EPYC, Intel Xeon).", "r²SCAN+rVV10 relaxation in VASP, 6 runs (100 atoms): 338 to 1,662 s each on 16 vCPUs (AMD EPYC, Intel Xeon).", "r²SCAN response to a field in VASP, 4 runs (100 atoms): 1,406 to 2,686 s each on 16 vCPUs (AMD EPYC).", "r²SCAN+rVV10 force constants in VASP, 4 runs (100 atoms): 485 to 995 s each on 16 vCPUs (AMD EPYC).", "r²SCAN+rVV10 elastic constants in VASP, 5 runs (100 atoms): 706 to 1,433 s each on 16 vCPUs (AMD EPYC, Intel Xeon).", "HSE06 levels in VASP, 4 runs (100 atoms): 154 to 248 s each on 16 vCPUs (AMD EPYC, Intel Xeon).", "r²SCAN optical spectrum in VASP, 4 runs (100 atoms): 420 to 1,637 s each on 16 vCPUs (AMD EPYC, Intel Xeon).", "r²SCAN+rVV10 elastic constants in VASP, with no result: 1,865 s on 16 vCPUs (Intel Xeon)."]}